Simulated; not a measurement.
{"formula": "La3Mg3Ir2Pd", "space_group": "P-62m", "property": "electric field gradients and quadrupole couplings", "method": {"name": "r²SCAN", "program": "our DFT code", "known_error": "These runs use's own PAW data, which differ from the ground state's."}, "notes": ["The gradients are for atoms at rest. Vzz is the tensor's principal value of largest size. A coupling is the size of eQVzz/h, for the isotope's tabulated quadrupole moment Q (Stone, IAEA, INDC(NDS)-0833, 2021).", "Spin–orbit coupling is left out, which can move the gradients at and beside Ir. In our tests it moved some heavy elements' by next to nothing, and Bi's in Bi₂Se₃ by over half."], "caution": "Some of these results are doubtful; see the notes after them.", "values": {"sites": {"La": {"Vzz_1e21_V_per_m2": -2.79, "asymmetry": 0.65, "isotope": "139La", "quadrupole_coupling_size_MHz": 13.9, "highest_NQR_line_MHz": 2.85}, "Mg": {"Vzz_1e21_V_per_m2": -0.57, "asymmetry": 0.95, "isotope": "25Mg", "quadrupole_coupling_size_MHz": 2.73, "highest_NQR_line_MHz": 0.727}, "Ir": {"Vzz_1e21_V_per_m2": 17.1, "asymmetry": 0.0, "Vzz_axis": "along c", "isotope": "191Ir", "quadrupole_coupling_size_MHz": 337, "highest_NQR_line_MHz": 169}, "Pd": {"Vzz_1e21_V_per_m2": 2.7, "asymmetry": 0.0, "isotope": "105Pd", "quadrupole_coupling_size_MHz": 43.1, "highest_NQR_line_MHz": 12.9}}}, "structure": {"cell": {"a": 7.586, "c": 4.131}, "sites": [["La", "3f", 0.424, 0, 0], ["Mg", "3g", 0.762, 0, 0.5], ["Ir", "2d", "1/3", "2/3", 0.5], ["Pd", "1a", 0, 0, 0]], "relaxed_in": "r²SCAN", "starting_structure": "a calculated one from the Open Quantum Materials Database"}, "ground_state": {"method": "r²SCAN", "program": "our DFT code", "energy_above_hull_meV_per_atom": 0, "magnetic_order": "none"}, "notes_on_the_results": {"notes": ["By Löwdin's projections in our DFT code, Ir's d orbitals hold 8.29 electrons, and dxy + dx²−y² − (dxz + dyz)/2 − dz² is +0.01, with z along the axis of Vzz. These counts move charge from anions to cations, so they compare only between sites with like neighbours, and to about 0.03 electron. A positive imbalance makes Vzz more positive, but uneven p orbitals, which aren't counted, often outweigh it.", "The gradient at Pd is what is left of large parts that cancel. In our repeats of gradients over 0.3 × 10²¹ V/m² that passed our other checks, our DFT code's and VASP's sizes differed by over a quarter at 3 of 36 sites of Pd.", "The gradient at Ir is less sure than the known error says.", "At La, Mg and Pd, a coarser mesh of k-points may change the gradient by up to a quarter, or by 0.04 × 10²¹ V/m² where it is small.", "Where the asymmetry is near 1, Vzz's sign and axis say little."]}, "run_times": {"this_property": ["Our DFT code, r²SCAN single point with electric field gradients (9 atoms, 2,420 k-points): 81 s on 4 vCPUs (Intel Xeon).", "Our DFT code, r²SCAN single point with electric field gradients on a coarser k-mesh as a check (9 atoms, 1,296 k-points): 68 s on 4 vCPUs (Intel Xeon).", "Our DFT code, r²SCAN single point (9 atoms, 588 k-points): 41 s on 4 vCPUs (AMD EPYC).", "Together these used 13 vCPU-minutes."]}}